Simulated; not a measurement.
{"material": "amorphous Ta₇₇Ti₁₆Nb₇ oxide", "nominal_atomic_percent": {"Nb": 2.05, "O": 70.76, "Ta": 22.51, "Ti": 4.68}, "how_its_cells_were_made": "The learned potential PET-MAD-S 1.6 cooled 6 melts of about 98 atoms (starting temperature 3700 to 4400 K) at 80 to 97 K/ps, with its pressure corrected to DFT's, to 45% of their starting temperature, and then to 300 K in a few ps. VASP, in r²SCAN+rVV10 without spin, then relaxed each glass's atoms and volume at 0 K. Springs kept the hot anions from pairing. So fast a quench leaves more disorder than a real glass has, and the composition may really crystallise or unmix.", "cells": 6, "density": {"method": "The volume that VASP's r²SCAN+rVV10 gave after the learned potential's quench.", "known_error": "It was 4% from the measured density (root mean square) in 45 oxide glasses and dense films.", "g_per_cm3": 6.84}, "thermal_conductivity": {"method": "Calculated by the harmonic theory of Allen and Feldman, in r²SCAN+rVV10 without spin, by our plane-wave PAW DFT code. That relaxed each cell's atoms again at its volume, to 0.003 eV/Å, and found its force constants by perturbation theory, at 500 eV and Γ. They were interpolated to 4×4×4 wavevectors, with the long-ranged forces of the Born charges. A mode's diffusivity sums its couplings to the others by the heat flux, and we gave that sum's delta function a Gaussian's standard deviation of 1.1 to 1.2 meV, which is four spacings of the lower half of the modes. The modes have Bose–Einstein statistics, and the structure is frozen at every temperature. Anharmonicity, the long free paths of sound waves, any electrons' heat and a film's interfaces are left out.", "known_error": "It usually reads low, and it failed its check on films. For about 55 bulk oxide glasses at room temperature, it gave a median 0.8 of the measured value, and 0.65 to 1.1 for eight in ten. About a quarter of those were measured as diffusivities, which we multiplied by our own heat capacities. For 19 oxide and nitride films the median was 0.8 too, but that range was 0.5 to 1.6, and it predicted the changes between one laboratory's films no better than assuming none. In–Zn and In–Ga–Zn oxides read 0.45 to 0.75, and no oxide of Hf or Zr could be checked. Other temperatures are nearly unchecked, and the cold values can be much lower still, as Si₃N₄'s was at 100 K.", "numerical_tests": "In tests on three to fourteen oxide cells each, other k-points, a higher cutoff or HSE06 moved the value at 300 K by under 2%. Twice the atoms moved Al₂O₃'s by 2%, and SiO₂'s by −1 ± 8%. VASP's force constants, with our own sum, agreed within 3% in two cells.", "cautions": ["Some of these results are doubtful; see the notes after them."], "at_300_k_w_per_m_k": 0.725, "its_standard_error_over_the_cells": 0.02, "by_cell_at_300_k_w_per_m_k": {"1": 0.686, "2": 0.723, "3": 0.77, "4": 0.691, "5": 0.788, "6": 0.689}, "thermal_diffusivity_at_300_k_mm2_per_s": 0.324, "by_temperature_w_per_m_k": {"100 K": 0.368, "150 K": 0.503, "200 K": 0.6, "250 K": 0.671, "300 K": 0.725, "400 K": 0.794, "500 K": 0.836, "600 K": 0.861}, "notes_on_the_results": {"cautions": ["In cell 4, some interpolated modes away from Γ are imaginary, and are left out."]}}, "minimum_thermal_conductivity": {"method": "Cahill and Pohl's formula, for comparison, with the speeds of sound from Voigt's averages of VASP's r²SCAN+rVV10 elastic constants. For those a learned potential proposed how the ions follow a strain.", "known_error": "For about 75 oxides and nitrides, the value at 300 K was a median 1.0 times the measured one, and 0.7 to 1.6 for eight in ten. Such cells' Young's moduli average about a fifth under the measured ones, so the speeds are probably a tenth low.", "longitudinal_and_transverse_speeds_km_per_s": [4.28, 2.37], "at_300_k_w_per_m_k": 0.81, "at_high_temperature_w_per_m_k": 0.88}, "thermodynamics": {"method": "Our harmonic sums over the same r²SCAN+rVV10 modes of our DFT code, at constant volume.", "known_error": "They weren't checked against measurements. They leave out anharmonicity, expansion, the glass transition and the configurational entropy.", "heat_capacity_j_per_g_k": {"100 K": 0.138, "150 K": 0.206, "200 K": 0.258, "250 K": 0.297, "300 K": 0.327, "400 K": 0.367, "500 K": 0.39, "600 K": 0.405}, "vibrational_entropy_at_300_k_j_per_k_and_mole_of_atoms": 19.8, "zero_point_energy_mev_per_atom": 72.1}, "vibrations": {"method": "Our sums over the same harmonic r²SCAN+rVV10 modes and Allen–Feldman diffusivities of our DFT code, with the cells pooled. A participation ratio is 1 where all atoms share a mode's energy equally.", "known_error": "They weren't checked against measurements. In four cells of various glasses, VASP's wavenumbers agreed within about 5 cm⁻¹ (root mean square). So small a cell describes the lowest band poorly, and overstates a localised mode's participation ratio.", "columns": ["per cent of the modes", "their mean diffusivity in mm²/s", "per cent of the conductivity at 300 K", "their mean participation ratio at Γ", "per cent of the infrared intensity at Γ, by the Born charges of every cell"], "by_wavenumber_per_cm": {"0 to 100": [10.3, 0.522, 22.2, 0.24, 0.9], "100 to 200": [17.3, 0.355, 24.6, 0.36, 4.9], "200 to 300": [16.5, 0.315, 19.3, 0.41, 11.8], "300 to 400": [14.0, 0.285, 13.4, 0.37, 14.8], "400 to 500": [12.5, 0.214, 7.9, 0.28, 12.4], "500 to 600": [8.0, 0.206, 4.1, 0.2, 16.9], "600 to 700": [8.7, 0.264, 4.5, 0.22, 22.8], "700 to 800": [4.1, 0.223, 1.5, 0.19, 10.1], "800 to 900": [4.0, 0.333, 1.6, 0.23, 3.2], "900 to 1000": [4.0, 0.25, 1.0, 0.16, 2.2], "1000 to 1100": [0.6, 0.054, 0.0, 0.08, 0.1]}}, "dielectric_response": {"method": "Perturbation theory in r²SCAN+rVV10 by our DFT code, on a shifted 2×2×2 mesh, with the ions' part from the harmonic modes at Γ. One soft mode can dominate that part in a cell, so these are medians over every cell.", "known_error": "These weren't themselves checked against measurements. In 356 oxide cells both constants were a median 2% above those of a method in VASP, whose static constant erred by about 25% against measured oxides. That one was 1.6 to 1.8 times too high for five of nine films with much La or Zr, and only 0.4 to 0.6 of the four highest measured constants, those of Nb₂O₅, SrTa₂O₆, LaLuO₃ and a bismuth borate.", "electronic_dielectric_constant": 4.6, "static_dielectric_constant": 22.7, "mean_born_charges_e": {"Nb": 6.05, "O": -2.56, "Ta": 6.43, "Ti": 5.22}}, "run_times": ["r²SCAN+rVV10 relaxation, perturbation theory with a field and Allen–Feldman sums in our DFT code, 6 runs (96 to 99 atoms): 452 to 659 s each on 16 vCPUs (AMD EPYC)."]}